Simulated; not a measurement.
{"formula": "AgCuGa2Se4", "space_group": "I-4", "property": "doping limits", "method": {"name": "r²SCAN supercells of the charged native defects, at one k-point, corrected for their size, and set against HSE06's band edges", "program": "VASP 6.6.1, with our DFT code for the band edges and the permittivity, and pydefect 0.10.1 for the correction", "known_error": "Where two crystals' limits differed by 0.75 eV or more, the one with the lower value had reached the higher measured carrier density in 26 of 26 p-type pairs, mostly against three oxides, and 36 of 47 n-type ones, and in wide gaps the limits can be too hopeful by 0.7 eV or more."}, "notes": ["The limits are from vacancies of Ag, Cu, Ga and Se; interstitial Ag, Cu, Ga and Se; the antisites Se on Ag, Se on Cu, Se on Ga, Ag on Se, Cu on Se, Ga on Se, Ga on Ag, Ga on Cu, Ag on Ga and Cu on Ga. Net charges are in brackets, with any spin. With its electrons paired, each is taken at its usual charges, or, if it has none, at growing charges of both signs, up to one that is too great for it, and beyond 4 only as far as its ions' full charges lead. Unpaired electrons are tried where one of those states has a level for them. A listed state needn't be the defect's stable one anywhere in the gap, and at a high charge may include carriers that the host traps beside it. The supercell has 48 atoms, and its images lie 10.7 Å apart. There, at one mean-value k-point, away from Γ, VASP relaxed 78 defect structures with PBEsol, and then, with r²SCAN, each defect's best at each charge that it held. A relaxation stops, often at its first step in the second functional, once it is predicted to gain under 4 meV more in the first or 8 meV in the second, and that gain is counted. One that runs out of steps may have up to 50 meV left. The size correction (after Kumagai and Oba) uses a static permittivity of 11.4 to 11.9 by axis.", "A limit is the Fermi level at which the first of these native defects costs nothing, and says nothing of whether a dopant dissolves or is shallow.", "The remaining notes are on the crystal's structure and ground state.", "r²SCAN puts Cu's and Ag's filled d levels too high, so such a compound's gap is typically 0.6 to 1.1 eV too narrow, and can close."], "values": {"host_band_gap_eV": 1.31, "p_type_limit_above_valence_band_eV": -0.15, "n_type_limit_below_conduction_band_eV": 0.46, "growth_for_these_limits": "the best for each doping", "are_only_lower_bounds": true}, "structure": {"cell": {"a": 5.785, "c": 11.144}, "sites": [["Ag", "2a", 0, 0, 0], ["Cu", "2c", 0, 0.5, 0.25], ["Ga", "2b", 0, 0, 0.5], ["Ga", "2d", 0, 0.5, 0.75], ["Se", "8g", 0.2352, 0.2361, 0.3682]], "relaxed_in": "r²SCAN", "starting_structure": "a calculated one from the Materials Project"}, "ground_state": {"method": "r²SCAN", "program": "our DFT code", "energy_above_hull_meV_per_atom": 11, "magnetic_order": "none"}, "notes_on_the_results": {"notes": ["Aligned by the mean electrostatic potential, HSE06's valence-band top lies 0.52 eV below r²SCAN's, and its conduction-band bottom 0.22 eV above r²SCAN's, whose gap is 0.56 eV with the supercell's settings. The chemical potentials are bounded by the crystal's competing phases, calculated in our DFT code with r²SCAN at 0 K. Any lower form of its own formula is ignored. These energies put the crystal 11 meV per atom above its competing phases of other formulas, which is within the functional's error, so it is taken as level with them, which narrows the chemical potentials' range or fixes them.", "p-type limit: −0.15 eV, counted from the valence-band top into the gap, and so inside the band. Only with the Fermi level there would Ga on Ag (2+) cost nothing. By HSE06's edges that is too near the edge to tell whether p-type doping is hindered. This is with chemical potentials, counted from the elements at 0 K, of −0.35 eV for Ag, −0.48 eV for Cu, −1.82 eV for Ga and 0.00 eV for Se, in equilibrium with elemental Se, solid AgGaSe₂ from the Materials Project, solid CuGaSe₂ from the Materials Project and solid Cu₂GaSe₃ from OQMD. The limit depends on how stable solid Cu₂GaSe₃ really is, for which only a predicted structure was used.", "In that growth, with the Fermi level at the valence-band top, the formation energies, in the order in which the donors would pin it, are 0.30 eV for Ga on Ag (2+), 0.35 eV for Ga on Cu (2+), 2.59 eV for interstitial Ga (3+), 0.90 eV for interstitial Cu (+), 1.95 eV for the Se vacancy (2+), 1.02 eV for interstitial Ag (+), 1.08 eV for Se on Ga (+), 1.22 eV for Se on Ag (+), 1.23 eV for Se on Cu (+), 1.42 eV for Ga on Cu (+, spin 1/2), 1.46 eV for Ga on Ag (+, spin 1/2), 4.67 eV for Ga on Se (3+), 3.35 eV for interstitial Ga (2+, spin 1/2), 2.23 eV for Ag on Se (+), 2.83 eV for Cu on Se (+), 2.98 eV for the Se vacancy (+, spin 1/2), 3.16 eV for interstitial Ga (+) and 3.60 eV for Ga on Se (+). Where a defect costs more at a greater charge, by these energies it never takes that charge with the Fermi level in the gap. Ga on Ag (2+) has 4 Se at 2.46 Å, where Ag had 4 Se at 2.61 Å.", "n-type limit: 0.46 eV, counted from the conduction-band bottom into the gap. With the Fermi level there, the Cu vacancy (−) costs nothing. This is with chemical potentials, counted from the elements at 0 K, of 0.00 eV for Ag, −0.13 eV for Cu, −1.31 eV for Ga and −0.43 eV for Se, in equilibrium with elemental Ag, solid AgGaSe₂ from the Materials Project, solid CuGaSe₂ from the Materials Project and solid Ag₉GaSe₆ from the Materials Project.", "In that growth, with the Fermi level at the conduction-band bottom, the formation energies, in the order in which the acceptors would pin it, are −0.46 eV for the Cu vacancy (−), −0.35 eV for the Ag vacancy (−), −0.30 eV for Cu on Ga (2−), −0.11 eV for Cu on Ga (−, spin 1/2), −0.10 eV for Ag on Ga (2−), 0.15 eV for Ag on Ga (−, spin 1/2), 0.51 eV for the Ga vacancy (3−), 0.58 eV for the Ga vacancy (2−, spin 1/2), 2.08 eV for the Se vacancy (2−), 4.26 eV for Cu on Se (3−), 4.45 eV for Ag on Se (3−), 3.38 eV for interstitial Se (2−), 3.61 eV for Cu on Se (2−, spin 1/2), 1.81 eV for the Se vacancy (−, spin 1/2), 5.50 eV for Ga on Se (3−), 4.26 eV for Ga on Se (2−, spin 1/2), 2.27 eV for Ag on Se (−), 2.48 eV for Cu on Se (−), 3.10 eV for interstitial Se (−, spin 1/2) and 3.44 eV for Ga on Se (−). Where a defect costs more at a greater charge, by these energies it never takes that charge with the Fermi level in the gap. Around the Cu vacancy (−), its 4 nearest Se (at first 2.43 Å away) move about 0.1 Å inwards.", "Se on Ag (3+), Se on Ag (2+), Se on Cu (3+), Se on Cu (2+), Se on Ga (3+), Se on Ga (2+), Ag on Se (3+), Ag on Se (2+), Cu on Se (3+), Cu on Se (2+), Ga on Se (5+), Ga on Se (2+) and Ga on Se (4+) are left out, since each doesn't hold that charge here, and takes electrons from the valence band or from distant atoms. Ag on Se (2−) is left out, since it doesn't hold that charge here, and gives electrons to the conduction band or to distant atoms. Whether a defect holds a charge was tested only in PBEsol or r²SCAN, so a state that is left out might be held with the Fermi level between r²SCAN's band edge and HSE06's. The p-type limit lies beyond r²SCAN's own band edge, so such a state could pin the Fermi level sooner. Ag on Cu and Cu on Ag weren't calculated, being neutral at the ions' usual charges. But such an added ion may take another charge, so a limit may be too hopeful. A hole or an electron in a wide orbital that is made of a band's own states is taken to move with that band's edge from r²SCAN to HSE06. The formation energies above include that change, which is 0.52 eV for interstitial Ga (2+, spin 1/2), 1.05 eV for Ga on Se (3+), 0.44 eV for Ag on Se (3−), 0.44 eV for Ga on Se (3−) and 0.22 eV for Ga on Se (2−, spin 1/2)."]}, "run_times": {"this_property": ["Our DFT code, r²SCAN single point (8 atoms, 4×4×4 k-mesh): 13 s on 4 vCPUs (Intel Xeon).", "Our DFT code, HSE06 single point with band energies (8 atoms, 75 k-points, bands at 1 k-point): 63 s on 16 vCPUs (Intel Xeon).", "Our DFT code, r²SCAN single point with band energies (8 atoms, 5×5×5 k-mesh, bands at 4 k-points): 13 s on 4 vCPUs (Intel Xeon).", "Our DFT code, r²SCAN DFPT Γ-point phonons, permittivity and Born charges with their ground state (8 atoms, 200 k-points, further k-points of its own for the field's response): 2.5 min on 16 vCPUs (AMD EPYC).", "pydefect, finite-size charge corrections, 117 runs: 1 to 3 s each on 4 vCPUs (AMD EPYC), summing to 3.8 min.", "Its runs, timed or not, include those on the perfect crystal, and any on an element, but not those behind its hull of competing phases."]}}